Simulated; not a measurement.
{"formula": "Hf3SnO8", "space_group": "P2", "property": "point defect", "of": {"defect": "O vacancy", "site": ["O", "2e", 0.231, 0.9239, 0.329]}, "method": {"name": "r²SCAN supercell at one k-point, searched from several starting structures in PBEsol, relaxed in VASP, given its energies by single points in our DFT code, corrected for its size, and set against HSE06's band edges", "program": "VASP 6.6.1 for the supercells' structures, with our DFT code for their energies, our DFT code for the band edges and the permittivity, and pydefect 0.10.1 for the correction", "known_error": "Seven anion vacancies' levels were 0.6 eV from measured ones on average; formation energies were 0.5 eV off for Schottky and Frenkel pairs, nearly all in halides, and a like calculation of neutral oxygen vacancies was 0.8 eV off. All those tests but the oxygen vacancies' had VASP's energies for the supercells, and not our DFT code's. The cells weren't relaxed again in our DFT code, which would usually change the energies only slightly. A capture's relaxation and emission peak are more sensitive to that."}, "notes": ["The remaining notes are on the crystal's structure and ground state.", "The gap in r²SCAN is typically 20 to 30% too narrow, by our tests."], "caution": "Some of these results are doubtful; see the notes after them.", "values": {"host_band_gap_eV": 5.51, "stable_charges": [2, 0], "further_charges_may_be_stable": true, "transition_levels": [{"charges": "+2/0", "above_valence_band_eV": 2.85, "below_conduction_band_eV": 2.66}], "formation_energy_with_fermi_level_at_valence_band_top_eV": {"+2": -3.73, "+1": -0.83, "0": 1.96}, "formation_energy_with_fermi_level_in_mid_gap_eV": 1.78, "growth_for_these_energies": {"favours_the_defect": "most", "chemical_potentials_from_elements_at_0_K_eV": {"O": -2.8}, "in_equilibrium_with": ["the phases into which the crystal would decompose, in its place", "elemental Sn", "solid SnO₂ from the Materials Project"]}, "opposite_growth": {"chemical_potentials_from_elements_at_0_K_eV": {"O": -1.1}, "in_equilibrium_with": ["the phases into which the crystal would decompose, in its place", "O₂ gas at 1000 K and 1 bar"], "adds_to_formation_energy_eV": 1.7}, "capture_of_a_carrier": {"charge_before": 0, "captures": "hole", "zero_phonon_line_eV": 2.79, "relaxation_energy_eV": null, "mean_phonon_energy_meV": null, "huang_rhys_factor": null, "classical_barrier_to_nonradiative_capture_eV": null, "emission_peak_if_radiative_eV": null, "emission_width_at_300_K_eV": null}}, "structure": {"cell": {"a": 4.882, "b": 5.728, "c": 5.217, "beta": 90.51}, "sites": [["Hf", "1a", 0, 0, 0], ["Hf", "1b", 0, 0.6424, 0.5], ["Hf", "1c", 0.5, 0.4998, 0], ["Sn", "1d", 0.5, 0.1474, 0.5], ["O", "2e", 0.2208, 0.7115, 0.83], ["O", "2e", 0.231, 0.9239, 0.329], ["O", "2e", 0.2729, 0.4225, 0.3251], ["O", "2e", 0.2752, 0.2105, 0.8249]], "relaxed_in": "r²SCAN", "starting_structure": "a calculated one from the Materials Project"}, "ground_state": {"method": "r²SCAN", "program": "our DFT code", "energy_above_hull_meV_per_atom": 34, "magnetic_order": "none"}, "notes_on_the_results": {"notes": ["Charges from +2 to 0 were calculated, in a supercell of 96 atoms whose images lie 11.3 Å apart. There, at one mean-value k-point, away from Γ, VASP relaxed eight defect structures with PBEsol, and then, with r²SCAN, the best at each charge that the defect held. A relaxation stops, often at its first step in the second functional, once it is predicted to gain under 4 meV more in the first or 8 meV in the second, and that gain is counted. One that runs out of steps may have up to 50 meV left. The size correction (after Kumagai and Oba) uses a static permittivity of 17 to 21 by axis. Of three sites it is on the one that is lowest at a charge of +2, by 0.01 and 0.28 eV in PBEsol. Its other charges were started only there, and on another site its levels may differ. Of the four sites that O has, only three were calculated.", "Aligned by the mean electrostatic potential, HSE06's valence-band top lies 0.75 eV below r²SCAN's, and its conduction-band bottom 0.34 eV above r²SCAN's, whose gap is 4.41 eV with the supercell's settings. These values leave out spin–orbit coupling, which hardly changes the ground state's gap. Unless it is said below, a deep level stays put while those edges move, so its depth changes by that edge's shift.", "The formation energies and levels are from single points in our DFT code with r²SCAN, at the same k-point, on the structures that VASP relaxed: the perfect cell's and the defect's at charges of +2, +1 and 0. The elements' energies are our DFT code's too, as the chemical potentials are. The structures, the spins, the orbitals that decide which states count and the relaxation that follows a capture are VASP's. So are r²SCAN's own gap and band edges above, and the energy by which the perfect crystal traps a carrier, which therefore compares only roughly with the energies here.", "The level (+2/0) takes more than one electron at once, but there the charge +1 lies 0.06 eV higher, so near that a negative U isn't shown.", "At a charge of +2, its nearest Sn (at first 2.03 Å away) moves about 0.3 Å outwards, and its 2 nearest Hf (at first 2.09 to 2.16 Å away) move about 0.25 Å outwards. At a charge of 0, its nearest Sn (at first 2.03 Å away) moves about 0.35 Å inwards, and its 2 nearest Hf (at first 2.09 to 2.16 Å away) move about 0.15 Å outwards.", "These energies put the crystal 34 meV per atom above its competing phases of other formulas, so it is taken as level with them, which narrows the chemical potentials' range or fixes them.", "At a charge of 0 the defect can capture a hole from the valence-band top, which frees 2.79 eV. The energy that the atoms then give to phonons is too sensitive to the small forces that were left on the initial structure, so it isn't given, and nor is what follows from it. Any error in HSE06's gap passes into these energies. This capture is at the level (+1/0), 2.79 eV above the valence-band top and 2.72 eV below the conduction-band bottom. That isn't among the levels above, since the state at a charge of +1 misses being stable by 0.06 eV where it comes nearest. In that state, with one unpaired electron and 40% of the atoms' spin on one Sn, its nearest Sn (at first 2.03 Å away) moves by under 0.05 Å on average, and its 2 nearest Hf (at first 2.09 to 2.16 Å away) move about 0.2 Å outwards. The hole is taken from its band's edge, though by this method it first traps itself in this crystal, by 0.74 eV, which would lower the zero-phonon line by as much.", "No run was made at a negative charge, since the search stops where PBEsol shows no level of the defect's own for more electrons, so such a state isn't ruled out.", "O₂ is taken as no richer than at 1000 K and 1 bar, and all else is at 0 K. With the Fermi level less than 1.86 eV above the valence-band top its energy is below zero, so it would form until it had pushed the Fermi level back.", "HSE06 often makes so wide a gap too narrow, by a few tenths of an eV or, in the widest, by over 2 eV, so levels may lie further from one edge or both than is given, and one just inside the true gap may be missed. The edges' error also passes into the formation energies of charged states, and of those with a shallow or localised carrier."]}, "run_times": {"this_property": ["Our DFT code, r²SCAN single point, 5 runs: from 16 s (12 atoms, 72 k-points) to 2.5 min (95 atoms, 1 k-point, spin-polarised, charged cell) on 4 vCPUs (Intel Xeon), summing to 6.0 min.", "Our DFT code, HSE06 single point with band energies (12 atoms, 36 k-points, bands at 2 k-points): 48 s on 16 vCPUs (AMD EPYC).", "Our DFT code, r²SCAN single point with band energies (12 atoms, 128 k-points, bands at 4 k-points): 18 s on 4 vCPUs (Intel Xeon 6975P-C).", "Our DFT code, r²SCAN DFPT Γ-point phonons, permittivity and Born charges with their ground state (12 atoms, 72 k-points, further k-points of its own for the field's response): 28 s on 16 vCPUs (AMD EPYC).", "pydefect, finite-size charge corrections, 11 runs: 2 to 4 s each on 4 vCPUs, summing to 25 s.", "Its runs, timed or not, include those on the perfect crystal, and any on an element, but not those behind its hull of competing phases."]}}